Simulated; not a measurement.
{"formula": "As3Se4", "space_group": "C2/m", "property": "electric field gradients and quadrupole couplings", "method": {"name": "r²SCAN+rVV10", "program": "dft", "known_error": "In our tests on 74 crystals, 83 quadrupole couplings of various elements lay typically 10% from the measured ones, and within 25% four times in five, though small ones can be far off."}, "notes": ["The gradients are for atoms at rest. Vzz is the tensor's principal value of largest size. A coupling is the size of eQVzz/h, for the isotope's tabulated quadrupole moment Q (Stone, IAEA, INDC(NDS)-0833, 2021). A site's number counts its element's sites in the structure's order."], "caution": "Some of these results are doubtful; see the notes after them.", "structure": {"cell": {"a": 6.785, "b": 3.861, "c": 12.479, "beta": 97.83}, "sites": [["As", "2a", 0, 0, 0], ["As", "4i", 0.3841, 0, 0.2725], ["Se", "4i", 0.1199, 0, 0.3816], ["Se", "4i", 0.2927, 0, 0.8741]], "relaxed_in": "r²SCAN+rVV10", "starting_structure": "a calculated one from the Alexandria database"}, "values": {"sites": {"As1": {"Vzz_1e21_V_per_m2": 9.67, "asymmetry": 0.2, "Vzz_axis": "towards a neighbouring Se", "isotope": "75As", "quadrupole_coupling_size_MHz": 72.7, "highest_NQR_line_MHz": 36.6}, "As2": {"Vzz_1e21_V_per_m2": -4.64, "asymmetry": 0.54, "Vzz_axis": "at 25° to its shortest bond (to Se)", "isotope": "75As", "quadrupole_coupling_size_MHz": 34.9, "highest_NQR_line_MHz": 18.3}, "Se1": {"Vzz_1e21_V_per_m2": 17.5, "asymmetry": 0.33}, "Se2": {"Vzz_1e21_V_per_m2": -10.7, "asymmetry": 0.29}}}, "ground_state": {"method": "r²SCAN+rVV10", "program": "dft", "energy_above_hull_meV_per_atom": 123, "magnetic_order": "none"}, "notes_on_the_results": {"notes": ["By Löwdin's projections, As1's p orbital along the axis of Vzz holds 0.87 electrons, and the two across it 0.99 each on average; As2's p orbital along the axis of Vzz holds 0.95 electrons, and the two across it 0.95 each on average. These counts move charge from anions to cations, so they compare only between sites with like neighbours, and to about 0.03 electron. In our tests an imbalance of under 0.2 electron followed the gradient poorly.", "At Se1 and Se2, a coarser mesh of k-points may change the gradient by up to a quarter, or by 0.04 × 10²¹ V/m² where it is small."]}, "run_times": {"this_property": ["r²SCAN+rVV10 single point with electric field gradients, 2 runs (7 atoms): 17 s (1,215 k-points) and 26 s (2,592 k-points) on 16 vCPUs (AMD EPYC).", "r²SCAN+rVV10 single point (7 atoms, 588 k-points): 14 s on 16 vCPUs (AMD EPYC).", "Together these used 15 vCPU-minutes."]}}